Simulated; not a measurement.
{"formula": "HfTi4Ta", "space_group": "C2/m", "property": "magnetic ground state among collinear orders", "method": {"name": "r²SCAN", "program": "dft", "known_error": "On metals with no moment on V to Ni or in an f shell in our tests, it told rightly whether a magnet has a net moment or is an antiferromagnet in 4 of 7, gave moments to 7 of 18 that have no magnetic order, and made weak magnets' moments several times too large. Its competing phases and elements may have used any of our builds. Put on one zero, their energies agreed within 0.13 meV per atom in nine of ten, but about one magnetic run in fifty ended in another state."}, "notes": ["The moments are spins alone, and a site's is that within a sphere whose radius is about 0.4 of its atom's shortest bond.", "A label such as Ti1 counts that element's sites, in the structure's order.", "The values with spin–orbit coupling rest on a further run, with no atom moved and the spins started along c. All the others leave it out.", "r²SCAN can give a metal moments that are too large, or that the real one lacks, and can choose the wrong order."], "caution": "Some of these results are doubtful; see the notes after them.", "values": {"magnetic_order": "antiferromagnetic", "kind_of_order_is_decided_in_this_method": true, "net_moment_μB_per_formula_unit": 0.0, "site_moments_μB": {"Ti1": [0.95, -0.95], "Ti2": [0.9, -0.9]}, "with_spin_orbit": {"sizes_of_spin_moments_μB": {"Ti": 0.9}}, "without_it_on_the_same_k_points": {"sizes_of_spin_moments_μB": {"Ti": 0.92}}, "list_of_orders": [{"order": "the ground state's order (spins opposed in half of the Ti2–Ti2 pairs at 2.75 Å, half of the Ti1–Ti2 pairs at 2.86 Å and all at 3.44 Å)", "energy_meV_per_magnetic_atom": -55}, {"order": "spins opposed in none of the Ti2–Ti2 pairs at 2.75 Å, all of the Ti1–Ti2 pairs at 2.86 Å and all at 3.44 Å (0.7 μB on Ti)", "energy_meV_per_magnetic_atom": -21}, {"order": "spins opposed in none of the Ti2–Ti2 pairs at 2.75 Å, all of the Ti1–Ti2 pairs at 2.86 Å and none at 3.44 Å (0.6 μB on Ti)", "energy_meV_per_magnetic_atom": -6.0}, {"order": "parallel spins (0.7 μB on Ti)", "energy_meV_per_magnetic_atom": 0}, {"order": "spins opposed in all of the Ti2–Ti2 pairs at 2.75 Å, none of the Ti1–Ti2 pairs at 2.86 Å and none at 3.44 Å (0.5 μB on Ti)", "energy_meV_per_magnetic_atom": 3.2}]}, "structure": {"cell": {"a": 10.646, "b": 3.337, "c": 6.585, "beta": 108.18}, "sites": [["Hf", "2a", 0, 0, 0], ["Ti", "4i", 0.3261, 0, 0.1803], ["Ti", "4i", 0.3337, 0, 0.6468], ["Ta", "2c", 0, 0, 0.5]], "relaxed_in": "r²SCAN", "starting_structure": "a calculated one from the Alexandria database"}, "ground_state": {"method": "r²SCAN", "program": "dft", "energy_above_hull_meV_per_atom": 99}, "notes_on_the_results": {"notes": ["By their coarse meshes of k-points, the list's energies can be several meV off.", "Spins are opposed in half of the Ti2–Ti2 pairs at 2.75 Å and in half of the Ti1–Ti2 pairs at 2.86 Å.", "This is the lowest state found from 33 collinear starts. The list's distances and energies, per Ti, are from rougher runs with fewer k-points, on one structure close to the final one. With the two compared states relaxed and with the full k-points, this state lies 12.6 meV per Ti below the state that parallel spins led to. Some spins of a parallel start turned over by themselves, so there is no relaxed parallel state to compare with. The list leaves out further states, from −2.3 up.", "In its magnetic order, a distortion strains the crystal by up to 1.7% and shifts atoms by up to 0.01 Å, which is averaged out in the structure that is given."]}}